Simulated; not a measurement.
{"series": "Cu(CH3CH(CH3)NC(CH3)NC(CH3)CH3)* → Cu* + CH3CH(CH3)NC(CH3)NC(CH3)CH3*, on the clean faces of conductors", "what_changes": "the face", "about": "These values are gathered from the members' own records, and the series may have further members that aren't given here. A pair of members is compared in the methods that have both. The methods disagree on it if two put it in opposite orders, each by more than any stated margin, and it's otherwise too close to tell if one is within that margin. Signs are counted likewise. A percentage is null where the mean size is within the margin. Agreement between methods doesn't show that they're right.", "quantities": [{"quantity": "the reaction's energy, in eV", "methods_and_checks": ["Plane-wave PAW DFT. rev-vdW-DF2 made the structures and vibrations, from starts that learned potentials proposed, and r²SCAN+rVV10, optB88-vdW and RPBE are single points on those structures. optB88-vdW is close kin to rev-vdW-DF2, so their agreement shows little, and RPBE has no dispersion, so it binds large fragments too weakly. A star marks what is adsorbed. Each fragment is alone in its cell on a clean face, where a film that grows is crowded and rough. Energies are electronic, with no zero-point energy unless they say so. Against 9 binding energies of H, O and small molecules on Ru, Rh and Ir, derived from measurements, the mean absolute error was 0.33 eV (29% of the mean size) in rev-vdW-DF2, 0.49 (43%) in r²SCAN+rVV10, 0.33 (29%) in optB88-vdW and 0.29 (25%) in RPBE. In rev-vdW-DF2, all of them were too strong. RPBE's error is mostly that of NH₃ and two alkanes, which it binds too weakly or not at all. In rev-vdW-DF2, 7 differences between them of over 0.2 eV (0.61 on average) were 25% off, and 100% had the right sign. So rev-vdW-DF2 missed our pass mark (0.2 eV and 25%, with differences under 50% off and 85% right in sign). Trends between faces are barely tested. No measured case had a halogen, a precursor or a large ligand, or was on Mo or a compound. In all 26 whole reactions that were checked against tabulated enthalpies (of metal halides, carbonyls and RuO₄), all four methods put the way from the gaseous precursor to the film too far uphill, by a mean 1.6 to 1.9 eV a molecule (47% to 57% of the mean size). Their spread doesn't show this error, and how it's shared among the steps is unknown."], "members": [{"member": "Cu(111)", "rev-vdW-DF2": 0.89, "r²SCAN+rVV10": 0.73, "optB88-vdW": 0.95, "RPBE": 1.87}, {"member": "θ-CuAl₂(101)", "rev-vdW-DF2": -0.23, "r²SCAN+rVV10": -0.42, "optB88-vdW": -0.2, "RPBE": -0.12}], "agreement": {"margin": 0.05, "all methods but RPBE": {"on_each_member's_sign": {"agree": 2, "disagree": 0}, "on_each_pair's_order": {"agree": 1, "disagree": 0}}, "all methods": {"on_each_member's_sign": {"agree": 2, "disagree": 0}, "on_each_pair's_order": {"agree": 1, "disagree": 0}}, "r²SCAN+rVV10 against rev-vdW-DF2": {"on_each_member's_sign": {"agree": 2, "disagree": 0}, "on_each_pair's_order": {"agree": 1, "disagree": 0}, "mean_difference": -0.175, "mean_absolute_difference_as_percent_of_the_mean_size": 31.2, "mean_absolute_difference_in_changes_between_members_as_percent_of_their_mean_size": 2.7}, "optB88-vdW against rev-vdW-DF2": {"on_each_member's_sign": {"agree": 2, "disagree": 0}, "on_each_pair's_order": {"agree": 1, "disagree": 0}, "mean_difference": 0.045, "mean_absolute_difference_as_percent_of_the_mean_size": 8.0, "mean_absolute_difference_in_changes_between_members_as_percent_of_their_mean_size": 2.7}, "RPBE against rev-vdW-DF2": {"on_each_member's_sign": {"agree": 2, "disagree": 0}, "on_each_pair's_order": {"agree": 1, "disagree": 0}, "mean_difference": 0.545, "mean_absolute_difference_as_percent_of_the_mean_size": 97.3, "mean_absolute_difference_in_changes_between_members_as_percent_of_their_mean_size": 77.7}}}, {"quantity": "the barrier, as the rise from the reactants to the highest of them, the top and the products, in eV", "methods_and_checks": ["Plane-wave PAW DFT. rev-vdW-DF2 made the structures and vibrations, from starts that learned potentials proposed, and r²SCAN+rVV10, optB88-vdW and RPBE are single points on those structures. optB88-vdW is close kin to rev-vdW-DF2, so their agreement shows little, and RPBE has no dispersion, so it binds large fragments too weakly. A star marks what is adsorbed. Each fragment is alone in its cell on a clean face, where a film that grows is crowded and rough. Energies are electronic, with no zero-point energy unless they say so. Against 15 barriers of small molecules on Ru, Rh, Ir and NiAl, derived from measurements (three are those of functionals that match molecular beams, one of them RPBE), the mean absolute error was 0.41 eV (46% of the mean size) in rev-vdW-DF2, 0.50 (55%) in r²SCAN+rVV10, 0.35 (39%) in optB88-vdW and 0.16 (18%) in RPBE. On average rev-vdW-DF2 put the 7 from the gas 0.56 eV (77%) too low, the 5 splittings on the surface 0.29 eV (31%) too low and the 3 recombinations 0.28 eV (22%) too high. In rev-vdW-DF2, 29 differences between them of over 0.2 eV (0.87 on average) were 58% off, and 86% had the right sign. So rev-vdW-DF2 missed our pass mark (0.2 eV and 25%, with differences under 50% off and 85% right in sign). RPBE met it. Trends between faces are barely tested. No measured case had a halogen, a precursor or a large ligand, or was on Mo or a silicide. In all 26 whole reactions that were checked against tabulated enthalpies (of metal halides, carbonyls and RuO₄), all four methods put the way from the gaseous precursor to the film too far uphill, by a mean 1.6 to 1.9 eV a molecule (47% to 57% of the mean size). Their spread doesn't show this error, and how it's shared among the steps is unknown."], "members": [{"member": "Cu(111)", "rev-vdW-DF2": 1.14, "r²SCAN+rVV10": 0.92, "optB88-vdW": 1.19, "RPBE": 2.33}, {"member": "θ-CuAl₂(101)", "rev-vdW-DF2": 0.2, "r²SCAN+rVV10": 0.0, "optB88-vdW": 0.25, "RPBE": 0.31}], "agreement": {"margin": 0.05, "all methods but RPBE": {"on_each_member's_sign": {"agree": 1, "disagree": 0, "too_close_to_tell": 1}, "on_each_pair's_order": {"agree": 1, "disagree": 0}}, "all methods": {"on_each_member's_sign": {"agree": 1, "disagree": 0, "too_close_to_tell": 1}, "on_each_pair's_order": {"agree": 1, "disagree": 0}}, "r²SCAN+rVV10 against rev-vdW-DF2": {"on_each_member's_sign": {"agree": 1, "disagree": 0, "too_close_to_tell": 1}, "on_each_pair's_order": {"agree": 1, "disagree": 0}, "mean_difference": -0.21, "mean_absolute_difference_as_percent_of_the_mean_size": 31.3, "mean_absolute_difference_in_changes_between_members_as_percent_of_their_mean_size": 2.1}, "optB88-vdW against rev-vdW-DF2": {"on_each_member's_sign": {"agree": 2, "disagree": 0}, "on_each_pair's_order": {"agree": 1, "disagree": 0}, "mean_difference": 0.05, "mean_absolute_difference_as_percent_of_the_mean_size": 7.5, "mean_absolute_difference_in_changes_between_members_as_percent_of_their_mean_size": 0.0}, "RPBE against rev-vdW-DF2": {"on_each_member's_sign": {"agree": 2, "disagree": 0}, "on_each_pair's_order": {"agree": 1, "disagree": 0}, "mean_difference": 0.65, "mean_absolute_difference_as_percent_of_the_mean_size": 97.0, "mean_absolute_difference_in_changes_between_members_as_percent_of_their_mean_size": 114.9}}}]}